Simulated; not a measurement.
{"formula": "La2RhN3", "space_group": "Immm", "property": "surface energy and work function", "of": {"face": "(0 0 1)", "termination": "N, with La at 0.19 Å beneath it as cut"}, "method": {"name": "r²SCAN on a slab", "program": "dft", "known_error": "In our r²SCAN tests, work functions were 0.2 eV too low on average and up to 0.7 (37 faces of 16 crystals), and five elements' mean surface energies within 21% of measurement; compounds' are untested."}, "notes": ["The surface stress is rough: in our test on one face of a metal, it went from 0.8 to 1.9 N/m with the mesh and the thickness.", "The cut breaks 28.6 La–La (3.72 Å) and 14.3 La–N (2.43 Å) bonds per nm², for the two new faces together.", "The slab is bare and stoichiometric. A learned potential (PET-OMat) chose its cut and starting positions, from which r²SCAN relaxed it. A reconstruction may have been missed, and no other thickness was tried."], "values": {"surface_energy_J_per_m2": 1.18, "work_function_eV": 2.95, "tensile_surface_stress_averaged_over_directions_N_per_m": 3.9, "outer_atoms_move_out_from_slab_middle_A": {"N": -0.02}}, "structure": {"cell": {"a": 3.714, "b": 3.77, "c": 13.232}, "sites": [["La", "4i", 0, 0, 0.349], ["Rh", "2a", 0, 0, 0], ["N", "2d", 0.5, 0, 0.5], ["N", "4i", 0, 0, 0.1653]], "relaxed_in": "r²SCAN", "starting_structure": "a guess, made by putting other elements into another crystal's structure, and relaxing or resizing it with learned potentials", "slab": {"atoms": 12, "thickness_A": 13.2, "surface_cell": {"a": 3.71, "b": 3.77, "gamma": 90.0}}}, "ground_state": {"method": "r²SCAN", "program": "dft", "energy_above_hull_meV_per_atom": 0, "magnetic_order": "none"}, "notes_on_the_results": {"notes": ["Another cut of this face gives 1.14 J/m²."]}, "run_times": {"this_property": ["The learned potential PET-OMat, first guess at the structure, which DFT may not use (6 atoms): 17 s on 4 vCPUs (AMD EPYC).", "The learned potential PET-OMat, screening and relaxations of candidate slabs, 4 runs (at most 112 atoms): from 33 s (1 face) to 2.9 min (12 faces) on 16 vCPUs, summing to 5.5 min.", "r²SCAN relaxation in a fixed cell, 5 runs (cell with vacuum): from 9 s (12 atoms, 100 k-points, 4 steps) to 5.5 min (48 atoms, 30 k-points, 7 steps) on 16 vCPUs, summing to 10 min.", "r²SCAN single point (12 atoms, 225 k-points, cell with vacuum): 49 s on 4 vCPUs (Intel Xeon).", "r²SCAN single point, 9 runs: from 17 s (6 atoms, 2,280 k-points) to 3.0 min (48 atoms, 64 k-points, cell with vacuum) on 16 vCPUs, summing to 8.8 min.", "Together these used 6.7 vCPU-hours.", "These runs were for 5 cuts of its faces together."]}}